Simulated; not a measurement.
{"formula": "Ni4Sb", "space_group": "Imma", "property": "magnetic ground state among collinear orders", "method": {"name": "r²SCAN", "program": "dft", "known_error": "On metals of V to Ni other than oxides and halides in our tests, it told rightly whether a magnet has a net moment or is an antiferromagnet in 82 of 96, made strong magnets' net moments 14% too large on average, and gave moments to 13 of 22 that have no magnetic order. Its competing phases and elements may have used any of our builds. Put on one zero, their energies agreed within 0.13 meV per atom in nine of ten, but about one magnetic run in fifty ended in another state."}, "notes": ["The moments are spins alone, and a site's is that within a sphere whose radius is about 0.4 of its atom's shortest bond.", "A label such as Ni1 counts that element's sites, in the structure's order.", "The values with spin–orbit coupling rest on a further run, with no atom moved and the spins started along c. All the others leave it out.", "Moments that are too large can reverse the polarisation's sign, as they do in iron.", "In our tests r²SCAN made most magnetic metals' net moments too large, a few by over half. A weak moment can be several times too large, and even a large one may not be real."], "caution": "Some of these results are doubtful; see the notes after them.", "structure": {"cell": {"a": 3.912, "b": 5.118, "c": 12.287}, "sites": [["Ni", "4a", 0, 0, 0], ["Ni", "4e", 0, 0.25, 0.3935], ["Ni", "8h", 0, 0.0186, 0.1968], ["Sb", "4e", 0, 0.25, 0.6097]], "relaxed_in": "r²SCAN", "starting_structure": "a calculated one from the Alexandria database"}, "values": {"magnetic_order": "ferromagnetic", "kind_of_order_is_decided_in_this_method": true, "net_moment_μB_per_formula_unit": 1.62, "magnetisation_T": 0.31, "site_moments_μB": {"Ni1": 0.43, "Ni2": 0.36, "Ni3": 0.48}, "spin_polarisation_at_fermi_level_percent": -48, "with_spin_orbit": {"sizes_of_spin_moments_μB": {"Ni": {"from": 0.35, "to": 0.48}}, "net_spin_moment_μB_per_formula_unit": 1.6}, "without_it_on_the_same_k_points": {"sizes_of_spin_moments_μB": {"Ni": {"from": 0.36, "to": 0.49}}, "net_spin_moment_μB_per_formula_unit": 1.62}, "list_of_orders": [{"order": "parallel spins", "energy_meV_per_magnetic_atom": 0}, {"order": "spins opposed in half of the bridged Ni3–Ni3 pairs at 2.35 Å (0.3 μB on only 3/4 of the Ni)", "energy_meV_per_magnetic_atom": 5.0}, {"order": "spins opposed in none of the bridged Ni3–Ni3 pairs at 2.35 Å and all of the Ni2–Ni2 pairs at 3.66 Å (0.3 μB on only 3/4 of the Ni)", "energy_meV_per_magnetic_atom": 6.5}, {"order": "spins opposed in all of the bridged Ni3–Ni3 pairs at 2.35 Å (0.2 μB on only 1/4 of the Ni)", "energy_meV_per_magnetic_atom": 9.0}]}, "ground_state": {"method": "r²SCAN", "program": "dft", "energy_above_hull_meV_per_atom": 102}, "notes_on_the_results": {"notes": ["By their coarse meshes of k-points, the list's energies can be several meV off.", "The polarisation is averaged over about 0.1 eV, and is negative since it favours the minority spin.", "DFT often gives a metal weak moments that the real one lacks, so this one's may not be real.", "This is the lowest state found from 17 collinear starts. The list's distances and energies, per Ni, are from rougher runs with fewer k-points, on the structure relaxed from parallel spins. With the two compared states relaxed and with the full k-points, the best other state lies 5.0 meV per Ni higher. The list leaves out the state without moments, which lies at +9.6."]}}